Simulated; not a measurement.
{"formula": "TbTmH2Br4", "space_group": "P-6m2", "property": "refractive index and optical absorption", "method": {"name": "r²SCAN+rVV10 by independent particles, moved to HSE06's gap, without excitons, local fields, phonons or spin–orbit coupling", "program": "our DFT code", "known_error": "We have no test with 4f electrons held in the core, and in our tests on 54 other crystals with direct gaps over 1.2 eV, it missed the refractive index measured below the gap by 3% on average."}, "notes": ["Local fields would lower the index and the absorption most for light polarised perpendicular to its layers. In our tests on four layered semiconductors, that index less the one within the layers was 0.2 to 0.6 too high, so a large birefringence may be half the real one, and a small one many times too small or of the wrong sign. The 4f electrons of Tb and Tm are held in the core, so every transition from or to them is missing, and the real crystal can absorb light below these onsets.", "The onsets rest on HSE06's gap, which is too narrow in such halides, and leave out excitons, which lower a real edge and so take back part of that error. In our tests on five, that gap lay from 1.5 eV under the measured edge of absorption to 0.3 above it.", "The remaining notes are on the crystal's structure and ground state.", "Tb and Tm are calculated as trivalent, with their 4f electrons held in the core, so those moments and levels are left out. Their PAW files are pslibrary's, regenerated with an added f projector that was set by agreement with VASP.", "Tm's empty 4f level may really lie below the conduction band, and narrow the gap.", "The gap in r²SCAN+rVV10 is usually too narrow, unless a real 4f level lies inside it."], "values": {"refractive_index_at_long_wavelengths": 2.09, "electronic_permittivity": 4.37, "refractive_index_at_589_nm": 2.15, "refractive_index_at_589_nm_by_polarisation": {"across c": 2.18, "along c": 2.1}, "birefringence_at_long_wavelengths": 0.07, "birefringence_at_589_nm": 0.084, "abbe_number": 26, "onset_of_direct_absorption_at_1_per_μm_eV": 4.68, "onset_above_band_gap_eV": 0.09, "onset_of_direct_absorption_at_10_per_μm_eV": 4.98, "direct_absorption_at_589_nm_per_μm": 0, "efficiency_of_an_ideal_solar_cell_0.5_μm_thick_by_direct_absorption_percent": 0.0}, "structure": {"cell": {"a": 3.782, "c": 13.966}, "sites": [["Tb", "1a", 0, 0, 0], ["Tm", "1b", 0, 0, 0.5], ["H", "1c", "1/3", "2/3", 0], ["H", "1f", "2/3", "1/3", 0.5], ["Br", "2h", "1/3", "2/3", 0.3657], ["Br", "2i", "2/3", "1/3", 0.1378]], "relaxed_in": "r²SCAN+rVV10", "starting_structure": "a calculated one from the Open Quantum Materials Database"}, "ground_state": {"method": "r²SCAN+rVV10", "program": "our DFT code", "energy_above_hull_meV_per_atom": 2, "magnetic_order_without_4f_moments": "none"}, "notes_on_the_results": {"notes": ["Every transition is moved up by 0.52 eV, which makes the least direct gap 4.68 eV, as in HSE06. The band gap in HSE06 is 4.59 eV, and without phonons nothing is absorbed between the two.", "The transition across r²SCAN+rVV10's least direct gap, at Γ, is forbidden or nearly so: its Kane energy 2|p|²/m is under 0.01 eV. The first transition at that point whose mean Kane energy is 1 eV or more lies 0.04 eV higher.", "The polarisations' onsets lie close together: their spread, from where one reaches 1 per μm to where all do, is 0.06 eV.", "Up to 12 eV, the mean ε₂, smoothed by 0.1 eV, has peaks of 3.0 at 5.2 eV and 8.2 at 7.3 eV."]}, "run_times": {"this_property": ["Our DFT code, HSE06 single point with band energies (8 atoms, 50 k-points, bands at 1 k-point): 31 s on 16 vCPUs (Intel Xeon).", "Our DFT code, r²SCAN+rVV10 single point with independent-particle optics (8 atoms, 128 k-points, 70 bands, k·p interpolation between the k-points): 35 s on 4 vCPUs (Intel Xeon).", "Our DFT code, r²SCAN+rVV10 single point with independent-particle optics (8 atoms, 128 k-points, 1 k-point for the optics, 28 empty bands): 23 s on 4 vCPUs (Intel Xeon).", "Together these used 12 vCPU-minutes."]}}